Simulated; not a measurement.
{"series": "A free film of a compound in the phase polar orthorhombic (Pca2₁) with (111) faces, 5 layers of cations thick, at its crystal's own lattice, with 1 × (O replaced by 2 F) on each face of the cell", "what_changes": "the compound", "about": "These values are gathered from the members' own records, and the series may have further members that aren't given here. A pair of members is compared in the methods that have both. The methods disagree on it if two put it in opposite orders, each by more than any stated margin, and it's otherwise too close to tell if one is within that margin. Signs are counted likewise. A percentage is null where the mean size is within the margin. Agreement between methods doesn't show that they're right.", "quantities": [{"quantity": "the film's energy over the compound's usual crystal, against free HF and H2O at 0 K, in meV per cation", "methods_and_checks": ["Single points, in VASP unless another code is named, on r²SCAN+rVV10 structures that the learned potential PET-MAD searched, at 0 K with static nuclei. One-shot HSE06 is HSE06's energy and levels on r²SCAN+rVV10's orbitals, without self-consistency. It hasn't been checked against measurements. A search with twice the effort, from another seed, found a lower form, by over 0.02 J/m², in 3 of 34 films with an ending or moved ions that keep their phase. The largest gain was 0.09 J/m², or 8% of their mean surface energy. The records give the forms so found, but a film with no such start may have missed as much."], "members": [{"member": "HfO2", "note": "Its faces have over 11 μC/cm² of uncancelled charge.", "r²SCAN+rVV10": 288.7, "r²SCAN": 237.6, "PBEsol": 239.5, "LDA": 273.7, "one-shot HSE06": 225.9}, {"member": "ZrO2", "note": "A film that we count as having left this phase is 0.05 J/m² lower in r²SCAN+rVV10. Its faces have over 11 μC/cm² of uncancelled charge.", "r²SCAN+rVV10": 242.0, "r²SCAN": 194.3, "PBEsol": 202.3, "LDA": 232.0, "one-shot HSE06": 191.8}, {"member": "Hf0.5Zr0.5O2", "note": "Its faces have over 11 μC/cm² of uncancelled charge.", "r²SCAN+rVV10": 261.2, "r²SCAN": 212.3, "PBEsol": 216.6, "LDA": 245.9, "one-shot HSE06": 206.8}], "agreement": {"margin": 3.0, "all methods": {"on_each_member's_sign": {"agree": 3, "disagree": 0}, "on_each_pair's_order": {"agree": 3, "disagree": 0}}, "r²SCAN against r²SCAN+rVV10": {"on_each_member's_sign": {"agree": 3, "disagree": 0}, "on_each_pair's_order": {"agree": 3, "disagree": 0}, "mean_difference": -49.2, "mean_absolute_difference_as_percent_of_the_mean_size": 18.7, "mean_absolute_difference_in_changes_between_members_as_percent_of_their_mean_size": 7.3}, "PBEsol against r²SCAN+rVV10": {"on_each_member's_sign": {"agree": 3, "disagree": 0}, "on_each_pair's_order": {"agree": 3, "disagree": 0}, "mean_difference": -44.5, "mean_absolute_difference_as_percent_of_the_mean_size": 16.9, "mean_absolute_difference_in_changes_between_members_as_percent_of_their_mean_size": 20.3}, "LDA against r²SCAN+rVV10": {"on_each_member's_sign": {"agree": 3, "disagree": 0}, "on_each_pair's_order": {"agree": 3, "disagree": 0}, "mean_difference": -13.4, "mean_absolute_difference_as_percent_of_the_mean_size": 5.1, "mean_absolute_difference_in_changes_between_members_as_percent_of_their_mean_size": 11.3}, "one-shot HSE06 against r²SCAN+rVV10": {"on_each_member's_sign": {"agree": 3, "disagree": 0}, "on_each_pair's_order": {"agree": 3, "disagree": 0}, "mean_difference": -55.8, "mean_absolute_difference_as_percent_of_the_mean_size": 21.1, "mean_absolute_difference_in_changes_between_members_as_percent_of_their_mean_size": 27.0}}}, {"quantity": "the film's gap, in eV", "methods_and_checks": ["Single points, in VASP unless another code is named, on r²SCAN+rVV10 structures that the learned potential PET-MAD searched, at 0 K with static nuclei. One-shot HSE06 is HSE06's energy and levels on r²SCAN+rVV10's orbitals, without self-consistency. The crystals' ionisation energies in HSE06, one-shot or self-consistent, against 9 from photoemission on oxides and GaN: 7% off on average (our mark is 10%), and 3 are too large in size; the changes between them are 71% off (mark 50%), and 24 of 27 go the right way. This missed our marks. A search with twice the effort, from another seed, found a lower form, by over 0.02 J/m², in 3 of 34 films with an ending or moved ions that keep their phase. The largest gain was 0.09 J/m², or 8% of their mean surface energy. The records give the forms so found, but a film with no such start may have missed as much. One-shot gaps are wider than self-consistent ones by 10% in TiO2, 32% in CeO2, and within 5% of them in our other compounds that had both."], "members": [{"member": "HfO2", "note": "Its faces have over 11 μC/cm² of uncancelled charge.", "r²SCAN+rVV10": 3.1, "one-shot HSE06": 4.34}, {"member": "ZrO2", "note": "A film that we count as having left this phase is 0.05 J/m² lower in r²SCAN+rVV10. Its faces have over 11 μC/cm² of uncancelled charge.", "r²SCAN+rVV10": 3.48, "one-shot HSE06": 4.71}, {"member": "Hf0.5Zr0.5O2", "note": "Its faces have over 11 μC/cm² of uncancelled charge.", "r²SCAN+rVV10": 3.33, "one-shot HSE06": 4.57}], "agreement": {"margin": 0.05, "one-shot HSE06 against r²SCAN+rVV10": {"on_each_member's_sign": {"agree": 3, "disagree": 0}, "on_each_pair's_order": {"agree": 3, "disagree": 0}, "mean_difference": 1.24, "mean_absolute_difference_as_percent_of_the_mean_size": 37.4, "mean_absolute_difference_in_changes_between_members_as_percent_of_their_mean_size": 2.6}}}, {"quantity": "the energy of the change from the bare film, against free HF and H2O at 0 K, in eV for each (O replaced by 2 F)", "methods_and_checks": ["Single points, in VASP unless another code is named, on r²SCAN+rVV10 structures that the learned potential PET-MAD searched, at 0 K with static nuclei. One-shot HSE06 is HSE06's energy and levels on r²SCAN+rVV10's orbitals, without self-consistency. It hasn't been checked against measurements. A search with twice the effort, from another seed, found a lower form, by over 0.02 J/m², in 3 of 34 films with an ending or moved ions that keep their phase. The largest gain was 0.09 J/m², or 8% of their mean surface energy. The records give the forms so found, but a film with no such start may have missed as much."], "members": [{"member": "HfO2", "note": "Its faces have over 11 μC/cm² of uncancelled charge.", "r²SCAN+rVV10": -2.503, "r²SCAN": -2.451, "PBEsol": -2.192, "LDA": -2.427, "one-shot HSE06": -2.263}, {"member": "ZrO2", "note": "A film that we count as having left this phase is 0.05 J/m² lower in r²SCAN+rVV10. Its faces have over 11 μC/cm² of uncancelled charge.", "r²SCAN+rVV10": -2.466, "r²SCAN": -2.408, "PBEsol": -2.187, "LDA": -2.462, "one-shot HSE06": -2.262}, {"member": "Hf0.5Zr0.5O2", "note": "Its faces have over 11 μC/cm² of uncancelled charge.", "r²SCAN+rVV10": -2.485, "r²SCAN": -2.427, "PBEsol": -2.212, "LDA": -2.48, "one-shot HSE06": -2.263}], "agreement": {"margin": 0.03, "all methods": {"on_each_member's_sign": {"agree": 3, "disagree": 0}, "on_each_pair's_order": {"agree": 0, "disagree": 1, "too_close_to_tell": 2}}, "r²SCAN against r²SCAN+rVV10": {"on_each_member's_sign": {"agree": 3, "disagree": 0}, "on_each_pair's_order": {"agree": 1, "disagree": 0, "too_close_to_tell": 2}, "mean_difference": 0.056, "mean_absolute_difference_as_percent_of_the_mean_size": 2.3, "mean_absolute_difference_in_changes_between_members_as_percent_of_their_mean_size": null}, "PBEsol against r²SCAN+rVV10": {"on_each_member's_sign": {"agree": 3, "disagree": 0}, "on_each_pair's_order": {"agree": 0, "disagree": 0, "too_close_to_tell": 3}, "mean_difference": 0.288, "mean_absolute_difference_as_percent_of_the_mean_size": 11.6, "mean_absolute_difference_in_changes_between_members_as_percent_of_their_mean_size": null}, "LDA against r²SCAN+rVV10": {"on_each_member's_sign": {"agree": 3, "disagree": 0}, "on_each_pair's_order": {"agree": 0, "disagree": 1, "too_close_to_tell": 2}, "mean_difference": 0.0283, "mean_absolute_difference_as_percent_of_the_mean_size": 1.1, "mean_absolute_difference_in_changes_between_members_as_percent_of_their_mean_size": null}, "one-shot HSE06 against r²SCAN+rVV10": {"on_each_member's_sign": {"agree": 3, "disagree": 0}, "on_each_pair's_order": {"agree": 0, "disagree": 0, "too_close_to_tell": 3}, "mean_difference": 0.222, "mean_absolute_difference_as_percent_of_the_mean_size": 8.9, "mean_absolute_difference_in_changes_between_members_as_percent_of_their_mean_size": null}}}, {"quantity": "the vacuum's level beside the polarisation's negative face, over that beside its positive one, in eV", "methods_and_checks": ["Single points, in VASP unless another code is named, on r²SCAN+rVV10 structures that the learned potential PET-MAD searched, at 0 K with static nuclei. One-shot HSE06 is HSE06's energy and levels on r²SCAN+rVV10's orbitals, without self-consistency. It hasn't been checked against measurements. A search with twice the effort, from another seed, found a lower form, by over 0.02 J/m², in 3 of 34 films with an ending or moved ions that keep their phase. The largest gain was 0.09 J/m², or 8% of their mean surface energy. The records give the forms so found, but a film with no such start may have missed as much."], "members": [{"member": "HfO2", "note": "Its faces have over 11 μC/cm² of uncancelled charge.", "r²SCAN+rVV10": 2.34, "r²SCAN": 2.34, "PBEsol": 2.14, "LDA": 2.12}, {"member": "ZrO2", "note": "A film that we count as having left this phase is 0.05 J/m² lower in r²SCAN+rVV10. Its faces have over 11 μC/cm² of uncancelled charge.", "r²SCAN+rVV10": 1.26, "r²SCAN": 1.26, "PBEsol": 1.15, "LDA": 1.16}, {"member": "Hf0.5Zr0.5O2", "note": "Its faces have over 11 μC/cm² of uncancelled charge.", "r²SCAN+rVV10": 1.49, "r²SCAN": 1.49, "PBEsol": 1.36, "LDA": 1.36}], "agreement": {"margin": 0.05, "all methods": {"on_each_member's_sign": {"agree": 3, "disagree": 0}, "on_each_pair's_order": {"agree": 3, "disagree": 0}}, "r²SCAN against r²SCAN+rVV10": {"on_each_member's_sign": {"agree": 3, "disagree": 0}, "on_each_pair's_order": {"agree": 3, "disagree": 0}, "mean_difference": 0.0, "mean_absolute_difference_as_percent_of_the_mean_size": 0.0, "mean_absolute_difference_in_changes_between_members_as_percent_of_their_mean_size": 0.0}, "PBEsol against r²SCAN+rVV10": {"on_each_member's_sign": {"agree": 3, "disagree": 0}, "on_each_pair's_order": {"agree": 3, "disagree": 0}, "mean_difference": -0.147, "mean_absolute_difference_as_percent_of_the_mean_size": 8.6, "mean_absolute_difference_in_changes_between_members_as_percent_of_their_mean_size": 8.3}, "LDA against r²SCAN+rVV10": {"on_each_member's_sign": {"agree": 3, "disagree": 0}, "on_each_pair's_order": {"agree": 3, "disagree": 0}, "mean_difference": -0.15, "mean_absolute_difference_as_percent_of_the_mean_size": 8.8, "mean_absolute_difference_in_changes_between_members_as_percent_of_their_mean_size": 11.1}}}, {"quantity": "the polar shift in the film's middle, as a percentage of the crystal's", "methods_and_checks": ["Single points, in VASP unless another code is named, on r²SCAN+rVV10 structures that the learned potential PET-MAD searched, at 0 K with static nuclei. One-shot HSE06 is HSE06's energy and levels on r²SCAN+rVV10's orbitals, without self-consistency. It hasn't been checked against measurements. A search with twice the effort, from another seed, found a lower form, by over 0.02 J/m², in 3 of 34 films with an ending or moved ions that keep their phase. The largest gain was 0.09 J/m², or 8% of their mean surface energy. The records give the forms so found, but a film with no such start may have missed as much."], "members": [{"member": "HfO2", "note": "Its faces have over 11 μC/cm² of uncancelled charge.", "r²SCAN+rVV10": 72.0}, {"member": "ZrO2", "note": "A film that we count as having left this phase is 0.05 J/m² lower in r²SCAN+rVV10. Its faces have over 11 μC/cm² of uncancelled charge.", "r²SCAN+rVV10": 62.0}, {"member": "Hf0.5Zr0.5O2", "note": "Its faces have over 11 μC/cm² of uncancelled charge.", "r²SCAN+rVV10": 70.0}]}]}